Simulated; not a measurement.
{"material": "amorphous Ge₂₆Te₃₉Se₃₅", "nominal_atomic_percent": {"Ge": 26.0, "Se": 35.0, "Te": 39.0}, "how_its_cells_were_made": "A learned potential (a NEP) cooled 6 melts of about 100 atoms (starting temperature 1200 K) at 0.7 K/ps, under 0.3 GPa, and another, PET-MAD, annealed them. VASP, in r²SCAN+rVV10 without spin, then relaxed each glass's atoms and volume at 0 K. The melts were cooled under a load, which was chosen to bring six trial glasses near their measured densities. So fast a quench leaves more disorder than a real glass has, and the composition may really crystallise or unmix.", "cell": "Number 1 of 6. One cell's values scatter about the glass's.", "atoms_in_the_cell": {"Ge": 26, "Se": 35, "Te": 39}, "structure": {"method": "A learned potential's quench, last relaxed in r²SCAN+rVV10 by our DFT code.", "cubic_cell_side_angstrom": 14.959, "positions_angstrom": {"Ge": [[5.93, 14.78, 5.98], [10.56, 9.77, 3.34], [5.28, 10.98, 10.74], [13.55, 10.83, 5.14], [8.65, 7.21, 10.63], [9.9, 4.23, 12.35], [7.51, 7.87, 2.88], [2.3, 4.17, 1.65], [12.45, 6.52, 10.43], [3.98, 6.75, 1.99], [0.84, 2.19, 14.36], [10.11, 7.05, 5.47], [2.27, 6.2, 7.78], [10.24, 13.14, 11.06], [0.78, 2.35, 8.02], [3.95, 12.18, 7.52], [12.17, 12.23, 7.75], [14.1, 2.53, 1.16], [1.83, 9.18, 0.86], [0.85, 2.27, 11.21], [5.26, 7.37, 9.22], [4.71, 11.26, 14.52], [14.37, 11.0, 14.11], [7.37, 11.59, 2.1], [1.94, 9.99, 6.9], [7.87, 1.26, 10.96]], "Se": [[3.94, 9.05, 10.37], [2.77, 2.0, 0.82], [1.83, 11.73, 8.54], [9.6, 8.28, 1.71], [9.59, 1.86, 12.5], [2.53, 1.83, 9.59], [6.18, 6.98, 1.12], [0.85, 11.33, 1.04], [12.91, 9.44, 3.29], [2.89, 5.88, 0.06], [14.63, 7.37, 11.0], [7.57, 13.18, 5.83], [7.49, 7.84, 8.61], [10.12, 6.02, 7.61], [7.07, 10.97, 14.79], [3.77, 4.82, 3.4], [0.74, 7.96, 7.19], [13.08, 10.04, 7.35], [0.88, 10.84, 12.26], [3.61, 9.15, 14.24], [2.72, 8.51, 2.98], [8.74, 4.84, 10.4], [0.59, 0.45, 12.77], [1.21, 3.98, 12.82], [4.91, 5.35, 10.41], [5.63, 12.7, 9.09], [4.29, 10.01, 6.6], [13.21, 8.98, 14.55], [0.01, 4.41, 2.32], [3.77, 13.83, 5.78], [4.45, 6.68, 7.04], [4.31, 12.37, 12.44], [14.07, 2.88, 9.69], [0.23, 7.67, 14.82], [9.81, 9.42, 5.56]], "Te": [[12.63, 5.73, 7.93], [11.69, 2.84, 0.29], [1.25, 4.28, 6.34], [5.4, 1.9, 11.69], [5.99, 3.69, 13.65], [7.4, 8.01, 12.75], [8.43, 1.8, 8.45], [14.35, 9.89, 10.46], [7.73, 10.43, 11.47], [10.88, 8.55, 10.66], [7.9, 5.98, 4.61], [12.17, 13.0, 5.24], [12.76, 13.02, 14.28], [6.16, 13.88, 2.32], [13.98, 0.4, 2.63], [2.4, 5.98, 10.4], [11.59, 2.26, 6.6], [5.69, 1.36, 8.07], [8.77, 5.1, 14.55], [1.11, 11.06, 4.67], [6.4, 9.99, 3.86], [12.3, 6.12, 4.38], [10.73, 11.6, 13.16], [13.71, 13.43, 9.53], [9.43, 0.32, 2.91], [7.81, 13.78, 11.78], [12.43, 4.71, 12.33], [11.05, 5.45, 1.17], [9.95, 12.09, 2.28], [0.21, 0.23, 6.62], [3.76, 12.77, 1.48], [11.2, 3.58, 4.23], [9.79, 12.12, 8.7], [6.1, 2.2, 4.82], [7.64, 2.59, 2.43], [6.53, 1.32, 0.2], [9.47, 0.3, 5.69], [1.27, 0.79, 4.14], [11.85, 0.18, 10.68]]}}, "density": {"method": "The volume that VASP's r²SCAN+rVV10 gave after the learned potential's quench.", "known_error": "It was about 4% under the measured density in 32 chalcogenide glasses and films.", "g_per_cm3": 4.78}, "thermal_conductivity": {"method": "Calculated by the harmonic theory of Allen and Feldman, in r²SCAN+rVV10 without spin, by our plane-wave PAW DFT code. That relaxed the cell's atoms again at its volume, to 0.003 eV/Å, and found its force constants by perturbation theory, at 300 eV and Γ. They were interpolated to 4×4×4 wavevectors, with the long-ranged forces of the Born charges. A mode's diffusivity sums its couplings to the others by the heat flux, and we gave that sum's delta function a Gaussian's standard deviation of 0.33 meV, which is four spacings of the lower half of the modes. The modes have Bose–Einstein statistics, and the structure is frozen at every temperature. Anharmonicity, the long free paths of sound waves, any electrons' heat and a film's interfaces are left out.", "known_error": "It usually reads low, and it failed its check on changes. For about 35 chalcogenide glasses and films at room temperature, it gave a median of about 0.75 of the measured value, and 0.6 to 1.15 for eight in ten. Most bulk selenides read about 0.7, as did Ge₂Sb₂Te₅, the best-measured film, while one laboratory's films and two Te-rich glasses mostly read high. It followed the changes among bulk Ge–Ga–Se glasses, but among like tellurides it did worse than assuming none. Other temperatures are unchecked, and many such glasses soften or crystallise below 600 K.", "at_300_k_w_per_m_k": 0.118, "along_x_y_and_z_at_300_k_w_per_m_k": [0.121, 0.1, 0.131], "by_temperature_w_per_m_k": {"100 K": 0.109, "150 K": 0.114, "200 K": 0.116, "250 K": 0.117, "300 K": 0.118, "400 K": 0.118, "500 K": 0.118, "600 K": 0.119}}, "dielectric_response": {"method": "Perturbation theory in r²SCAN+rVV10 by our DFT code, on one shifted k-point, with the ions' part from the harmonic modes at Γ. One soft mode can dominate that part in a cell.", "known_error": "These weren't checked against measurements, and defect levels in a quenched cell's gap can inflate them. In 99 chalcogenide cells the electronic constant was a median 6% above that of a method in VASP, and the static one 9%. In this cell, the program warned that the k-points may be too few for this response.", "electronic_dielectric_constant": 9.9, "static_dielectric_constant": 14.2, "mean_born_charges_e": {"Ge": 2.38, "Se": -1.39, "Te": -0.34}}, "run_times": ["r²SCAN+rVV10 relaxation, perturbation theory with a field and Allen–Feldman sums in our DFT code (100 atoms): 3,621 s on 16 vCPUs (AMD EPYC)."]}